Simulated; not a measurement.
{"fragment": "C", "formula": "C", "face": "Mo(110)", "about": "Part of a network of reactions for the thermal atomic layer deposition of Mo on itself. The slab was cut from the crystal at rev-vdW-DF2's lattice (a = 3.149 Å), and is 6.7 Å thick, with its lowest 50% of atoms held. In rev-vdW-DF2's tests of this slab with Cl, CO and an adatom, a finer k-mesh than the energies' moved an energy of adsorption by up to 0.03 eV (1.5%), a wider cell (where the site was the same) by 0.02 eV (0.8%), and more held layers by 0.02 eV (0.9%), where the percentages are of those energies' mean size. ", "method": "Plane-wave PAW DFT. rev-vdW-DF2 made the structures and vibrations, from starts that learned potentials proposed, and r²SCAN+rVV10, optB88-vdW and RPBE are single points on those structures. optB88-vdW is close kin to rev-vdW-DF2, so their agreement shows little, and RPBE has no dispersion, so it binds large fragments too weakly. A star marks what is adsorbed. Each fragment is alone in its cell on a clean face, where a film that grows is crowded and rough. Energies are electronic, with no zero-point energy unless they say so. The slab is Mo64, with its lowest 32 atoms held, in a cell of 1.12 nm² by 20 Å, with a dipole correction. Its k-mesh is 2×2 shifted for structures and 3×3 for energies, which are extrapolated from a Gaussian smearing of 0.2 eV. Each energy had a search for lower electronic states. rev-vdW-DF2's also tested for a magnet, and the other methods have spin only where it found one. Free molecules and solids were relaxed in rev-vdW-DF2 too, in cells and meshes of their own, and each method has one cutoff for them and the slab. Atoms count as bonded within 1.22 times the sum of their covalent radii plus 0.1 Å, and hollows of different stacking aren't told apart. Wavenumbers are with the slab held still, so by the reduced mass the stretch of a bond to one of its atoms is too low, by up to about half where that atom is much the lighter.", "search": "The learned potential PET-MAD relaxed 32 starts, which were made by docking it at random sites. Another learned potential relaxed 48 more starts. DFT relaxed 2 of the proposed structures.", "known_errors": ["Against 9 binding energies of H, O and small molecules on Ru, Rh and Ir, derived from measurements, the mean absolute error was 0.33 eV (29% of the mean size) in rev-vdW-DF2, 0.49 (43%) in r²SCAN+rVV10, 0.33 (29%) in optB88-vdW and 0.29 (25%) in RPBE. In rev-vdW-DF2, all of them were too strong. RPBE's error is mostly that of NH₃ and two alkanes, which it binds too weakly or not at all. In rev-vdW-DF2, 7 differences between them of over 0.2 eV (0.61 on average) were 25% off, and 100% had the right sign. So rev-vdW-DF2 missed our pass mark (0.2 eV and 25%, with differences under 50% off and 85% right in sign). Trends between faces are barely tested. No measured case had a halogen, a precursor or a large ligand, or was on Mo or a compound.", "A random 75 early fragments were searched again, about three times as hard and from another seed. In rev-vdW-DF2 that found a state over 0.1 eV lower (3% of a mean formation energy) in 6 of them, by at most 0.8 eV. The larger ones among them had had about 50 to 65 starts on PET-MAD, where later ones have 112."], "formation_energy_eV": {"reaction": "CH4(g) → C* + 2 H2(g)", "rev-vdW-DF2": 0.87, "r²SCAN+rVV10": 0.94, "optB88-vdW": 0.92, "RPBE": 1.28, "range": "0.41 eV, 41% of their mean size (0.07 eV without RPBE)", "signs": "agree"}, "in_rev-vdW-DF2": {"bonded": "C to 5 Mo", "bonds_to_the_slab_Å": {"C1–Mo(s)": [1.99, 1.99, 2.19, 2.19, 2.6]}, "bader_charge_e": -1.3, "work_function_eV": {"clean": 4.84, "with_it": 4.9}, "d_band_centre_of_the_bonded_atoms_when_clean_eV": -0.27, "largest_move_of_a_slab_atom_Å": 0.37, "wavenumbers_cm-1": "287 475 748", "structure_Å": "C1 0.00 0.00 0.48; Mo(s) 0.00 0.00 -2.13; Mo(s) -1.12 -1.59 0.04; Mo(s) -1.75 1.23 0.01; Mo(s) 1.75 -1.23 0.01; Mo(s) 1.12 1.59 0.04"}, "run_times": ["a search for a fragment's poses with the learned potential PET-MAD (65 atoms): 50 s on 16 vCPUs (AMD EPYC).", "relaxations with a learned potential, and not DFT (65 atoms): 5 s on one shared H100.", "rev-vdW-DF2 relaxation of a slab, 3 runs (64 to 65 atoms): 29 to 57 s each on 16 vCPUs (AMD EPYC).", "rev-vdW-DF2 single point on a slab, with a search for lower electronic states, 3 runs (64 to 65 atoms): 16 to 225 s each on 16 vCPUs (AMD EPYC).", "r²SCAN+rVV10 single point on a slab, with a search for lower electronic states, 2 runs (64 to 65 atoms): 98 to 113 s each on 16 vCPUs (AMD EPYC).", "optB88-vdW single point on a slab, with a search for lower electronic states, 2 runs (64 to 65 atoms): 31 to 45 s each on 16 vCPUs (AMD EPYC).", "RPBE single point on a slab, with a search for lower electronic states, 2 runs (64 to 65 atoms): 24 s each on 16 vCPUs (AMD EPYC).", "rev-vdW-DF2 force constants of an adsorbate by finite differences in the DFT code (65 atoms): 80 s on 16 vCPUs (AMD EPYC)."]}